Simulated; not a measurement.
{"formula": "RbKS", "space_group": "Pnma", "property": "band gap", "method": {"name": "HSE06, without phonons or spin–orbit coupling, but for the values that name the coupling", "program": "dft", "known_error": "In our tests on 150 semiconductors to which it gave 1 to 4 eV, HSE06 missed the measured gap by 0.3 eV on average, and was up to about 1 eV too narrow in ionic ones."}, "caution": "The crystal's structure or ground state is in some doubt; see the notes after the results.", "values": {"band_gap_eV": 3.41, "gap_type": "direct", "valence_top_at": "Γ", "conduction_bottom_at": "Γ", "least_direct_gap_eV": 3.41, "band_gap_with_spin_orbit_eV": 3.41}, "structure": {"cell": {"a": 8.135, "b": 4.977, "c": 9.38}, "sites": [["Rb", "4c", 0.0209, 0.25, 0.1821], ["K", "4c", 0.1502, 0.25, 0.576], ["S", "4c", 0.2635, 0.25, 0.8923]], "relaxed_in": "r²SCAN+rVV10", "starting_structure": "a calculated one from the Materials Project"}, "ground_state": {"method": "r²SCAN+rVV10", "program": "dft", "energy_above_hull_meV_per_atom": 0, "band_gap_eV": 2.9, "magnetic_order": "none"}, "notes_on_the_results": {"notes": ["Spin–orbit coupling doesn't change the gap in r²SCAN on this structure, and so is taken not to change HSE06's.", "The remaining notes are on the crystal's structure and ground state.", "Learned potentials relaxed some other structures of this formula and put them higher, and DFT didn't calculate them, so one may still be lower."]}, "run_times": {"this_property": ["HSE06 single point with band energies (12 atoms, 45 k-points, bands at 7 k-points): 30 s on 16 vCPUs (AMD EPYC).", "r²SCAN single point, 2 runs (12 atoms): 12 s (24 k-points) and 26 s (108 k-points) on 4 vCPUs (AMD EPYC).", "r²SCAN single point with band energies (12 atoms, 24 k-points, bands at 54 k-points): 8 s on 16 vCPUs (AMD EPYC).", "r²SCAN single point with band energies (12 atoms, 24 k-points, bands at 4 k-points): 13 s on 4 vCPUs (AMD EPYC).", "r²SCAN+SOC single point with band energies (12 atoms, 24 k-points, with a search for the band edges over many further k-points): 11 s on 16 vCPUs (AMD EPYC).", "Together these used 16 vCPU-minutes.", "Of these, the runs added for a study of the band edges with spin–orbit coupling (methods run: r²SCAN, r²SCAN+SOC) used 8.5 vCPU-minutes.", "A calculation may also rest on runs that weren't added for it."]}}